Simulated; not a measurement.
{"formula": "CaMg3Zn", "space_group": "P2_1/m", "property": "Bader charges", "method": {"name": "r²SCAN, with Bader's analysis of the density", "program": "our DFT code", "known_error": "In our tests on over 100 crystals, our DFT code's and VASP's mean charges of an element differed by 0.01 e in the median, and by about 0.3 e at most, in perchlorates, where our DFT code's match a calculation with all the electrons."}, "notes": ["Sites are numbered by element in the order of the structure's list, and are given only where an element's atoms differ by 0.05 e or more.", "A Bader charge is not an oxidation state: in a salt it's usually smaller, and in an alloy it also counts how the atoms share the space.", "Our own script averages the atoms' charges, and gives any maximum of the density on a bond between two like atoms of a non-metal or metalloid to those atoms.", "Electrons between the atoms, as in an electride, count as an atom's unless the density has a maximum there."], "structure": {"cell": {"a": 7.421, "b": 4.118, "c": 8.27, "beta": 105.83}, "sites": [["Ca", "2e", 0.1842, 0.25, 0.1746], ["Mg", "2e", 0.0932, 0.25, 0.645], ["Mg", "2e", 0.6499, 0.25, 0.4759], ["Mg", "2e", 0.6573, 0.25, 0.0985], ["Zn", "2e", 0.4951, 0.25, 0.7514]], "relaxed_in": "r²SCAN", "starting_structure": "a calculated one from the Alexandria database"}, "values": {"mean_charges_e": {"Ca": 1.28, "Mg": 0.65, "Zn": -3.24}, "charges_of_unlike_sites_e": {"Mg1": 0.04, "Mg2": 1.06, "Mg3": 0.86}, "mean_basin_volumes_Å3": {"Ca": 17.7, "Mg": 18.4, "Zn": 48.6}}, "ground_state": {"method": "r²SCAN", "program": "our DFT code", "energy_above_hull_meV_per_atom": 17, "magnetic_order": "none"}, "run_times": {"this_property": ["Our DFT code, r²SCAN single point with Bader charges (10 atoms, 360 k-points): 13 s on 16 vCPUs (AMD EPYC)."]}}